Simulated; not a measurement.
{"formula": "Y5IrPd2", "space_group": "Pbam", "property": "optical response and colour of a metal", "method": {"name": "r²SCAN", "program": "dft", "known_error": "In our tests on 21 metals, its reflectance near 633 nm missed the measured one by 4 percentage points in the median, but by 19 to 28 in copper, TiN and AuAl₂, and in an earlier test by 38 in VN."}, "notes": ["The spectrum is that of independent particles, without local fields or spin–orbit coupling. The free electrons' damping isn't calculated, but taken as 0.1 eV. The transitions between bands are smeared by 0.1 eV, and their lifetimes, which would smooth peaks and dips, are left out.", "A reflectance is a flat surface's at normal incidence, and the colour is that of its mirror reflection in daylight. They and ε are means over polarisations. The film is free-standing and has that mean ε, and the sunlight is AM1.5G. The sphere is far smaller than the wavelength, and a value for a range is a mean over photon energy. The dip is the lowest clear local minimum from 390 to 750 nm, and its place is only rough.", "The lowest plasmon is taken as the first energy at which ε₁ rises through zero with an ε₂ under 2, or under 5 if that zero is sharp. The strongest peak of energy loss can lie far higher. Over 8 eV ε₁ often grazes zero, so the plasmon can be many eV wide, and another zero could have counted. Its energy hasn't been tested against measurement."], "values": {"unscreened_plasma_energy_of_free_electrons_eV": 2.58, "least_unscreened_plasma_energy_over_polarisations_eV": 2.02, "polarisation_of_plasmon_and_onset": "along c", "lowest_plasmon_eV": 12.23, "interband_onset_eV": null, "reflectance_percent": {"450 nm": 36, "550 nm": 52, "633 nm": 56, "650 nm": 57}, "permittivity_at_633_nm": {"ε1": -4.6, "ε2": 15}, "dip_in_reflectance": {"wavelength_nm": 460, "reflectance_percent": 34}, "interband_ε2": {"0.5 eV": 73, "0.75 eV": 48, "1 eV": 32, "1.25 eV": 27, "1.5 eV": 23, "2 eV": 14, "3 eV": 10, "5 eV": 6.3}, "plasmonic_quality_−ε1/ε2_at_633_nm": 0.32, "colour_CIELAB": {"L*": 76, "a*": 1, "b*": 17, "C*": 17}, "sunlight_absorbed_by_an_opaque_piece_percent": 44, "daylight_through_a_10_nm_film_percent": 38, "width_of_hyperbolic_range_eV": 0.0, "absorption_of_a_small_sphere_in_water_um2_per_um3": {"400 to 700 nm": 21, "700 to 1350 nm": 5.9}, "mean_interband_ε2_from_800_to_2500_nm": 37}, "structure": {"cell": {"a": 7.799, "b": 11.981, "c": 4.284}, "sites": [["Y", "2a", 0, 0, 0], ["Y", "4g", 0.1615, 0.2992, 0], ["Y", "4h", 0.1773, 0.5881, 0.5], ["Ir", "2c", 0, 0.5, 0], ["Pd", "4h", 0.0458, 0.8301, 0.5]], "relaxed_in": "r²SCAN", "starting_structure": "a calculated one from the Alexandria database"}, "ground_state": {"method": "r²SCAN", "program": "dft", "energy_above_hull_meV_per_atom": 38, "magnetic_order": "none"}, "notes_on_the_results": {"notes": ["The free electrons' plasma energy is 2.58 eV (2.0 along a, 2.2 along b and 3.3 along c). The plasmon is given for light polarised along c, where the crystal conducts best. That polarisation's ε₁ first rises through zero at 2.54 eV, but with an ε₂ of 5.5 that is too damped to count as a plasmon. The lowest zero that is sharp, or has little loss, is the plasmon at 12.23 eV.", "Up to 8 eV, the mean ε₂ of the transitions between bands has a local peak of 12 at 3.4 eV. For light polarised along c, the ε₂ of the transitions between bands is already over 1 at 0.3 eV, the lowest energy that is looked at, so no onset is given. A clear window, in which it stays under 1 just above the plasmon, is looked for only where the plasmon lies under 5 eV.", "At 633 nm, depending on the polarisation, it reflects 54% along a, 59% along b and 56% along c, a contrast of 6 points by the unrounded values.", "Between 0.5 and 5 eV, a small sphere of it in water absorbs with its most prominent peak at 2.43 eV, where its cross-section for each volume is 31 μm² per μm³ and ε is −2.1 + 5.9i for the polarisation that absorbs most. By 5 eV that cross-section has risen further, to 83. The sphere's plasmon needs ε₁ near −3.5 and a small ε₂.", "From 3.28 eV to 3.89 eV, ε₁ is negative for one polarisation and positive for another, and that is the widest of several such stretches. But to count as hyperbolic it has to be larger in size than ε₂ in both, and no such range is 0.05 eV wide. Within that stretch it comes nearest at 3.48 eV, where ε is −1.5 + 11i along a, 1.2 + 13i along b and 2.6 + 12i along c."]}, "run_times": {"this_property": ["r²SCAN single point with independent-particle optics (16 atoms, 162 k-points, 301 bands, k·p interpolation between the k-points): 2.4 min on 16 vCPUs (Intel Xeon)."]}}